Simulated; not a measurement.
{"formula": "VSe2", "space_group": "P-3m1", "property": "a calculation that gave no result", "of": {"calculation": "a core-hole calculation", "settings": {"element": "V", "functional": "hse06"}}, "method": {"name": "a core-hole calculation in HSE06, for the crystal as relaxed in r²SCAN+rVV10", "program": "dft"}, "notes": ["The remaining notes are on the crystal's structure and ground state.", "Without a U, r²SCAN+rVV10 can turn an insulating sulfide or selenide with moments into a metal, as r²SCAN did GaV₄S₈ in our tests, though most such metals had no gap in HSE06 either.", "r²SCAN+rVV10 can give a metal moments that are too large, or that the real one lacks, and can choose the wrong order."], "caution": "The crystal's structure or ground state is in some doubt; see the notes after the results.", "structure": {"cell": {"a": 3.407, "c": 6.127}, "sites": [["V", "1a", 0, 0, 0], ["Se", "2d", "1/3", "2/3", 0.2498]], "relaxed_in": "r²SCAN+rVV10", "starting_structure": "a calculated one from the Materials Project"}, "ground_state": {"method": "r²SCAN+rVV10", "program": "dft", "energy_above_hull_meV_per_atom": 11, "magnetic_order": "ferromagnetic", "kind_of_order_is_decided_in_this_method": false}, "notes_on_the_results": {"notes": ["The supercell needed more memory than a run is given here.", "The remaining notes are on the crystal's structure and ground state.", "Another structure of this formula, one built by analogy with a form of TaSe₂, in space group R3m, lies 5 meV per atom below the crystal.", "The magnetic order is undecided, since the lowest states are too close to rank with confidence."]}, "run_times": {"this_calculation": ["HSE06 single point (3 atoms, 432 k-points, spin-polarised): 15 min on 16 vCPUs (AMD EPYC).", "HSE06 ΔSCF core-level binding energy from a ground state and a core-hole run, out of memory (36 atoms, 36 k-points, spin-polarised): 10 s on 32 vCPUs (AMD EPYC).", "Together these used 4.2 vCPU-hours."]}}